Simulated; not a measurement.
{"formula": "ScMn2Ga5", "space_group": "I4/mmm", "property": "core-level shift in X-ray photoemission", "of": {"line": "Mn 2p", "reference": "ferromagnetic MnP, in space group 62"}, "method": {"name": "r²SCAN without spin–orbit coupling, with a core electron lifted to the Fermi level on one atom in a supercell of 64 atoms, and the valence electrons relaxed (ΔSCF). Our own script subtracts the reference crystal's result", "program": "VASP 6.6.1", "known_error": "Our only tests on magnets were ten lines of Fe, Co, Ni, NiO, Co₃Sn₂S₂, CuBi₂O₄ and VN (to which r²SCAN gives moments), of which divalent Cu's lay 1.5 eV below the measured one, and the others from 0.7 below to 0.4 above, while in ionic oxides without moments most lines were about 1 eV too high."}, "notes": ["A positive shift is a higher binding energy than the reference's. The initial-state part is from the level's depth in the ground state, and the screening part is positive where the hole is screened less well than in the reference. Satellites, vibrations and surfaces are left out.", "The level's depth is from the crystal's own cell, and the screening part from two runs of the supercell with the same settings, with the hole and without. There the hole's atom is a species of its own, and the others may have softer PAW files.", "The reference was calculated at its measured structure.", "The remaining notes are on the crystal's structure and ground state.", "r²SCAN can give a metal moments that are too large, or that the real one lacks, and can choose the wrong order."], "caution": "Some of these results are doubtful; see the notes after them.", "structure": {"cell": {"a": 3.974, "c": 15.739}, "sites": [["Sc", "2a", 0, 0, 0], ["Mn", "4e", 0, 0, 0.2416], ["Ga", "2b", 0, 0, 0.5], ["Ga", "8g", 0, 0.5, 0.1354]], "relaxed_in": "r²SCAN", "starting_structure": "a calculated one from the Alexandria database"}, "values": {"binding_energy_from_the_fermi_level_eV": 638.41, "binding_energy_shift_eV": -0.29, "initial_state_part_eV": -0.61, "screening_part_eV": 0.32, "counted_from": "the Fermi level", "reference_counted_from": "the Fermi level"}, "ground_state": {"method": "r²SCAN", "program": "our DFT code", "energy_above_hull_meV_per_atom": 6, "magnetic_order": "antiferromagnetic"}, "notes_on_the_results": {"notes": ["The spins were started in the crystal's antiferromagnetic order. The calculated moment on Mn, if it is real, would split the line into a multiplet. That is left out, since the level is averaged over both spins, so a spectrum's tallest peak may lie elsewhere. The hole changes its atom's valence moment from 3.4 to 2.6 μB. A real line then has satellites, and this is the energy of its best screened part.", "In the reference, the hole changes its atom's moment from 1.9 to 0.3 μB, which is part of the screening there."]}, "run_times": {"this_property": ["VASP, r²SCAN ground state with its core levels, 2 runs (spin-polarised): 4.5 min (8 atoms, 896 k-points) and 2.3 h (16 atoms, 392 k-points) on 16 vCPUs (Intel Xeon).", "VASP, r²SCAN ΔSCF core-level binding energy from a ground state and a core-hole run, 2 runs (spin-polarised): 39 min (32 atoms, 4×4×4 k-mesh) and 41 min (64 atoms, 32 k-points) on 16 vCPUs.", "Together these used 60 vCPU-hours.", "Its runs, timed or not, include those on its reference."]}}